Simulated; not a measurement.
{"subject": "Diffusion of one V adatom on bare anatase TiO₂(101)", "series": ["Adatoms on bare anatase TiO₂(101), in which the adatom changes", "V adatoms on bare faces of compounds and semiconductors, in which the substrate changes"], "substrate": "The cell has Ti₄₈O₉₆ and one adatom, in 11.33 × 10.25 Å at 90°, and is 28.3 Å high. The slab was cut from the bulk crystal, with 4 corrugated layers, of which the lowest is held. Its back is bare. Its lattice constants are r²SCAN+rVV10's. The clean slab was relaxed in each semilocal method, also from one random shake, which found nothing lower by over 0.02 eV.", "method": {"r²SCAN+rVV10": "Plane-wave PAW in the DFT code, with a cutoff of 570 eV (the middle of a smooth one), 2 × 2 k-points shifted off Γ, Gaussian smearing of 0.01 eV extrapolated to zero, and a dipole correction. Spin is collinear, with a free moment. Each site and saddle is converged to 0.03 eV/Å on DFT's own forces, and each saddle's DFT curvature along its path is negative or nearly zero, unless a doubt says otherwise. Forces had an SCF tolerance of 1e-6 eV an atom, which is looser than the default. Each energy had the default, and the program's search for lower electronic states.", "rev-vdW-DF2": "Converged in the same way in the same cell, with a cutoff of 510 eV. r²SCAN+rVV10's points didn't give its barriers, so it had a search of its own, from those paths.", "PBEsol": "Converged in the same way in the same cell, with a cutoff of 510 eV. r²SCAN+rVV10's points didn't give its barriers, so it had a search of its own, from those paths.", "HSE06+D3(BJ)": "Single points on r²SCAN+rVV10's structures, at 510 eV, with the search for lower electronic states. D3 has its published weights, under which its coefficients can jump along a path, so the barriers are HSE06's without it. Only each route's highest saddle was repeated.", "search": "The learned potential PET-OMat-S v1.0.0, corrected to this case's 182 r²SCAN+rVV10 points, proposed the structures. From 14 unlike places it found 4 sites and traced 8 paths between sites. Exchange with the surface's atoms isn't covered. Every energy here is DFT's, but which sites a saddle joins, and the stability of each point in other directions, rest on that corrected potential. Further rounds let routes stop at minima beneath the surface that lie above the lowest site, but DFT converged no lower route, so the sites and routes are the earlier rounds'.", "left_out": "The energies have no zero-point or thermal part, and no spin–orbit coupling. The cell is neutral, and the surface has no defects but those named."}, "known_errors": ["Against 87 measured barriers on flat faces, mostly of metals, r²SCAN+rVV10's median error is 26% (0.08 eV), more often too high than too low, which misses our mark of 20%. Between cases that share an adatom or a substrate and differ by over 0.1 eV, it has the right order in 169 of 186 pairs, with a mean error of 47% of the mean difference. The measurements have errors too, and those of different laboratories sometimes differ severalfold. Only 9 of them aren't on metals (Ge(001), Si(001), TiO2(110), graphene), and there the median error is 31% (0.09 eV), or 26% in PBEsol.", "Against 26 measured adsorption energies of metal atoms, nearly all on metals, r²SCAN+rVV10's median error is 26% (0.53 eV; always guessing the measured median gives 15%), and it binds too strongly in 21. That misses our mark of 10%.", "A harder search from other starts, begun on another potential, was made for 19 random cases of this sort (4 slower ones, on the less symmetric faces above all, had not ended, and may do worse). It changed 1 of 18 barriers by over 0.03 eV (+0.12 eV), and 3 more had a value in only one of the searches. Rearranged structures are only met by chance, and it met one over 0.1 eV below the usual search's lowest in 4 of those cases. In one its lowest site was 0.1 eV (3%) lower.", "Thicker or wider slabs of this sort weren't tried with an adatom."], "meanings": "An adsorption energy is from the clean slab and the free atom, and is negative where the atom binds. A barrier for hopping is the highest saddle on the lowest route that was found from the adatom's lowest site to a copy of it, less that site's energy. A structure counts as rearranged, and not as a site, if an atom of the slab has left its place, or if the adatom lies over 2 Å below where it would touch the slab from above (by covalent radii).", "doubts": ["Some of these results are doubtful; see the notes after them."], "energies_eV": {"barrier for hopping, in the easiest direction": {"PBEsol": 1.921}, "barrier for hopping, in any other direction": {"rev-vdW-DF2": 2.949, "PBEsol": 3.342}, "adsorption energy": {"r²SCAN+rVV10": -4.569, "rev-vdW-DF2": -4.75, "PBEsol": -5.207, "HSE06+D3(BJ)": -3.834}, "adsorption energy in the rearranged structure": {"r²SCAN+rVV10": -5.227}}, "not_found": ["r²SCAN+rVV10 has no barrier for hopping in the easiest direction, as it didn't converge on a saddle at the top of the path.", "rev-vdW-DF2 has no barrier for hopping in the easiest direction, as it didn't converge on a saddle at the top of the path.", "r²SCAN+rVV10 has no barrier for hopping in any other direction, as it didn't converge on a saddle at the top of the path."], "agreement_between_methods": ["The adsorption energy spans 1.373 eV among these 4 methods, or 30% of their mean size.", "They agree on the sign of each energy that more than one of them gives."], "sites_and_saddles_in_r²SCAN+rVV10": {"lowest site": {"nearest_neighbours_A": "1 O at 1.95, 1 O at 1.96, 2 O at 1.98, 2 Ti at 2.76, 2 Ti at 2.92", "height_over_the_clean_slab's_outermost_atom_A": 0.19, "most_displaced_atom_of_the_slab": "O, by 0.36 Å", "adatom's_Bader_charge_e": 1.54, "adatom's_Hirshfeld_moment_muB": 2.37, "cell's_moment_muB": 3.0, "highest_filled_and_lowest_empty_level_at_the_sampled_k_points_from_the_vacuum_eV": {"r²SCAN+rVV10": [-4.14, -3.96], "HSE06+D3(BJ)": [-3.98, -3.57]}, "atoms_around_the_adatom_A": "V 0.00 0.00 0.00; O 0.00 1.47 -1.29; O 0.00 -1.83 -0.70; O -1.98 0.03 -0.11; O 1.98 0.03 -0.11; Ti 1.99 -1.57 -1.10; Ti -1.99 -1.57 -1.10; Ti -1.99 1.28 -1.72; Ti 1.99 1.28 -1.72; O -1.93 -0.59 -2.57; O 1.93 -0.59 -2.57; O 1.89 3.06 -0.89; O -1.89 3.07 -0.90; Ti 0.00 3.59 -1.03"}, "other site 1": {"energy_over_the_lowest_site_eV": 0.135, "nearest_neighbours_A": "2 O at 1.90, 1 O at 1.97, 1 O at 2.76, 2 Ti at 2.97, 2 Ti at 3.17", "height_over_the_clean_slab's_outermost_atom_A": 0.51, "most_displaced_atom_of_the_slab": "O, by 0.28 Å", "adatom's_Bader_charge_e": 1.44, "adatom's_Hirshfeld_moment_muB": 2.59, "cell's_moment_muB": 3.0, "highest_filled_and_lowest_empty_level_at_the_sampled_k_points_from_the_vacuum_eV": {"r²SCAN+rVV10": [-4.02, -3.85]}, "atoms_around_the_adatom_A": "V 0.00 0.00 0.00; O 1.79 -0.49 -0.41; O -1.79 -0.49 -0.41; O 0.00 1.04 -1.68; O 0.00 -2.51 -1.16; Ti -1.96 0.81 -2.08; Ti 1.96 0.81 -2.08; Ti 1.93 -2.07 -1.43; Ti -1.93 -2.07 -1.43; Ti 0.00 3.14 -1.37; O -1.89 2.60 -1.22; O 1.89 2.60 -1.22; O -1.93 -1.05 -2.88; O 1.93 -1.05 -2.88"}, "other site 2": {"energy_over_the_lowest_site_eV": 1.46, "nearest_neighbours_A": "1 O at 1.86, 1 O at 1.97, 1 O at 2.03, 1 Ti at 2.50, 1 Ti at 2.86", "height_over_the_clean_slab's_outermost_atom_A": 0.68, "most_displaced_atom_of_the_slab": "O, by 0.39 Å", "adatom's_Bader_charge_e": 1.37, "adatom's_Hirshfeld_moment_muB": 2.4, "cell's_moment_muB": 3.0, "atoms_around_the_adatom_A": "V 0.00 0.00 0.00; O -0.73 -1.62 -0.52; O -0.77 1.54 -0.95; O 1.02 0.05 -1.75; Ti -0.90 -0.46 -2.28; Ti 1.12 2.11 -1.58; O -2.66 0.06 -2.01; O 2.96 -1.50 -0.63; Ti -0.82 -3.17 -1.55; O 2.97 1.56 -1.39; Ti 3.00 -0.30 -2.08; Ti -2.67 2.06 -1.48; O -0.83 -2.22 -3.09; O 1.17 3.67 -0.70; O 1.10 -3.60 -1.35"}, "other site 3": {"energy_over_the_lowest_site_eV": 1.542, "nearest_neighbours_A": "1 O at 1.90, 1 O at 1.97, 1 Ti at 2.71", "height_over_the_clean_slab's_outermost_atom_A": 1.03, "most_displaced_atom_of_the_slab": "O, by 0.27 Å", "adatom's_Bader_charge_e": 1.0, "adatom's_Hirshfeld_moment_muB": 3.31, "cell's_moment_muB": 5.0, "highest_filled_and_lowest_empty_level_at_the_sampled_k_points_from_the_vacuum_eV": {"r²SCAN+rVV10": [-3.99, -3.89]}, "atoms_around_the_adatom_A": "V 0.00 0.00 0.00; O 0.01 -1.65 -0.93; O 0.01 1.36 -1.43; Ti 0.01 -0.49 -2.67; O -1.84 -0.06 -2.40; O 1.86 -0.06 -2.40; Ti -1.91 1.91 -1.86; Ti 1.93 1.91 -1.86; Ti 0.01 -3.26 -1.89; O 0.01 -2.29 -3.41; O -1.91 3.51 -1.01; O 1.92 3.51 -1.01"}, "rearranged structure": {"energy_over_the_lowest_site_eV": -0.658, "place": "beneath the surface", "nearest_neighbours_A": "2 O at 2.00, 1 O at 2.01, 1 O at 2.03, 1 O at 2.13, 1 O at 2.15, 2 Ti at 2.80, 2 Ti at 2.91, 2 Ti at 2.94, 1 Ti at 2.97, 1 Ti at 3.19", "height_over_the_clean_slab's_outermost_atom_A": -3.32, "most_displaced_atom_of_the_slab": "O, by 0.65 Å", "adatom's_Bader_charge_e": 1.66, "adatom's_Hirshfeld_moment_muB": 1.97, "cell's_moment_muB": 3.0, "highest_filled_and_lowest_empty_level_at_the_sampled_k_points_from_the_vacuum_eV": {"r²SCAN+rVV10": [-4.76, -4.57]}, "atoms_around_the_adatom_A": "V 0.00 0.00 0.00; O -1.99 -0.16 -0.03; O 1.99 -0.16 -0.03; O 0.00 1.08 -1.70; O 0.00 -0.46 1.98; O 0.00 -1.97 -0.82; O 0.00 2.00 0.77; Ti -1.99 0.87 -1.77; Ti 1.99 0.87 -1.77; Ti 1.92 -1.98 -0.94; Ti -1.92 -1.98 -0.94; Ti -1.98 -0.72 2.06; Ti 1.98 -0.72 2.06; Ti 0.00 1.61 2.50; Ti 0.00 3.04 -0.96; O -1.94 -0.95 -2.50; O 1.94 -0.95 -2.50; O -1.97 -2.48 1.04; O 1.97 -2.48 1.04; O -1.88 2.70 -1.08; O 1.88 2.70 -1.08; O -1.87 1.12 2.77; O 1.87 1.12 2.77"}}, "in_the_other_searches": {"rev-vdW-DF2": {"lowest site": {"nearest_neighbours_A": "1 O at 1.91, 1 O at 1.92, 2 O at 1.96, 2 Ti at 2.74, 2 Ti at 2.87", "size_of_the_adatom's_moment_muB": 2.08}}, "PBEsol": {"lowest site": {"nearest_neighbours_A": "1 O at 1.89, 1 O at 1.90, 2 O at 1.94, 2 Ti at 2.71, 2 Ti at 2.83", "size_of_the_adatom's_moment_muB": 2.0}, "saddle of the easiest hop": {"nearest_neighbours_A": "1 O at 1.84, 1 O at 1.91, 1 O at 2.33, 1 Ti at 2.58, 1 Ti at 2.95", "size_of_the_adatom's_moment_muB": 2.84}}}, "clean_surface": {"band_edges_on_a_Γ_centred_2x2_mesh_from_the_vacuum_eV": {"r²SCAN+rVV10": [-7.74, -4.99], "HSE06+D3(BJ)": [-8.47, -4.58]}, "the_same_at_the_k_points_of_the_adatom's_runs,_which_can_miss_the_edges": {"r²SCAN+rVV10": [-7.77, -4.86], "HSE06+D3(BJ)": [-8.5, -4.44]}}, "free_atom": {"moment_muB": {"r²SCAN+rVV10": 5.0, "rev-vdW-DF2": 5.0, "PBEsol": 5.0, "HSE06+D3(BJ)": 5.0}, "has_fractional_occupations_in": ["rev-vdW-DF2", "PBEsol"], "note": "Each is that method's lowest state, while the real atom has 3 unpaired electrons (by ASE's table)."}, "notes_on_the_results": {"doubts": ["The search met a structure in which the atom has gone beneath the surface, or displaced or reacted with its atoms, and which is 0.66 eV lower in r²SCAN+rVV10. So any barriers are those of a metastable adatom, and the barrier to that structure, which wasn't calculated, may be lower.", "In r²SCAN+rVV10 a path between sites that is lower than the hop leads down into a rearranged structure, on the corrected potential. It wasn't counted as a hop, so the atom may well sink or react before it hops, and no rates are given.", "At the lowest site the atom lies within the top layers, with six or more of their atoms around it, so it is no ordinary adatom.", "For the lowest site, the program warned in HSE06+D3(BJ) that the gap may close between the k-points.", "In rev-vdW-DF2 and PBEsol the spin differs between a site and its saddle. The barrier assumes that it changes freely, and a crossing of the two states elsewhere on the path could lie higher."]}, "run_times": ["r²SCAN+rVV10 relaxation of a clean slab (144 atoms): 575 s on 16 vCPUs (Intel Xeon).", "search for sites and paths on the learned potential PET-OMat-S v1.0.0 (145 atoms): 1,774 s on 16 vCPUs (AMD EPYC).", "r²SCAN+rVV10 single points that steer the search in the DFT code, 14 runs (145 atoms): 472 to 1,234 s each on 16 vCPUs (AMD EPYC, AMD EPYC 9755, Intel Xeon, Intel Xeon 6975P-C).", "search for sites and paths on the learned potential PET-OMat-S v1.0.0, corrected to the DFT points so far, 34 runs (145 atoms): 796 to 12,576 s each on 16 vCPUs (AMD EPYC, Intel Xeon).", "r²SCAN+rVV10 points that settle a minimum, and its search for lower states, in the DFT code (145 atoms): 2,154 s on 16 vCPUs (Intel Xeon).", "r²SCAN+rVV10 points that settle a saddle, and its search for lower states, in the DFT code, 3 runs (145 atoms): 1,385 to 3,893 s each on 16 vCPUs (AMD EPYC, Intel Xeon).", "r²SCAN+rVV10 points that settle a saddle, and its search for lower states, in the DFT code, 17 runs (145 atoms): 69 to 506 s each on one H100.", "r²SCAN+rVV10 points that settle a minimum, and its search for lower states, in the DFT code, 8 runs (145 atoms): 47 to 163 s each on one H100.", "r²SCAN+rVV10 single points that steer the search in the DFT code, 4 runs (145 atoms): 23 to 34 s each on one H100.", "r²SCAN+rVV10 single point of a clean slab, with the search for lower states, in the DFT code (144 atoms): 631 s on 16 vCPUs (Intel Xeon).", "r²SCAN+rVV10 states of a free atom in the DFT code (1 atoms): 83 s on 8 vCPUs (AMD EPYC).", "r²SCAN+rVV10 single point of a clean slab, for its band edges, in the DFT code (144 atoms): 10 s on one H200.", "rev-vdW-DF2 relaxation of a clean slab, 2 runs (144 atoms): 95 to 493 s each on 16 vCPUs (AMD EPYC 9755, Intel Xeon).", "rev-vdW-DF2 single point of a clean slab, with the search for lower states, in the DFT code (144 atoms): 409 s on 16 vCPUs (Intel Xeon).", "rev-vdW-DF2 states of a free atom in the DFT code (1 atoms): 82 s on 8 vCPUs (AMD EPYC).", "rev-vdW-DF2 points that settle a minimum, and its search for lower states, in the DFT code, 2 runs (145 atoms): 44 to 121 s each on one H100.", "rev-vdW-DF2 single points that steer the search in the DFT code, 9 runs (145 atoms): 16 to 31 s each on one H100.", "rev-vdW-DF2 points that settle a saddle, and its search for lower states, in the DFT code, 9 runs (145 atoms): 59 to 121 s each on one H100.", "PBEsol relaxation of a clean slab, 2 runs (144 atoms): 51 to 389 s each on 16 vCPUs (AMD EPYC 9755).", "PBEsol single point of a clean slab, with the search for lower states, in the DFT code (144 atoms): 182 s on 16 vCPUs (Intel Xeon 6975P-C).", "PBEsol states of a free atom in the DFT code (1 atoms): 27 s on 8 vCPUs (AMD EPYC).", "PBEsol points that settle a minimum, and its search for lower states, in the DFT code, 2 runs (145 atoms): 46 to 55 s each on one H100.", "PBEsol single points that steer the search in the DFT code, 8 runs (145 atoms): 21 to 28 s each on one H100.", "PBEsol points that settle a saddle, and its search for lower states, in the DFT code, 9 runs (145 atoms): 58 to 198 s each on one H100.", "HSE06+D3(BJ) single point of a clean slab, with the search for lower states, in the DFT code (144 atoms): 79 s on one H100.", "HSE06+D3(BJ) states of a free atom in the DFT code (1 atoms): 191 s on 8 vCPUs (Intel Xeon).", "HSE06+D3(BJ) single point of a clean slab, for its band edges, in the DFT code (144 atoms): 15 s on one H100.", "HSE06+D3(BJ) single points, with the search for lower states, in the DFT code (145 atoms): 101 s on one H100."]}